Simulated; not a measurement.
{"formula": "Y6AsP2Se3", "space_group": "C2/m", "property": "electric field gradients and quadrupole couplings", "method": {"name": "r²SCAN", "program": "dft", "known_error": "In our tests on 74 crystals, 83 quadrupole couplings of various elements lay typically 10% from the measured ones, and within 25% four times in five, though small ones can be far off."}, "notes": ["The gradients are for atoms at rest. Vzz is the tensor's principal value of largest size. A coupling is the size of eQVzz/h, for the isotope's tabulated quadrupole moment Q (Stone, IAEA, INDC(NDS)-0833, 2021). A site's number counts its element's sites in the structure's order."], "caution": "Some of these results are doubtful; see the notes after them.", "structure": {"cell": {"a": 17.79, "b": 4.045, "c": 8.174, "beta": 104.02}, "sites": [["Y", "4i", 0.1653, 0, 0.0997], ["Y", "4i", 0.1722, 0, 0.5715], ["Y", "4i", 0.494, 0, 0.7541], ["As", "2a", 0, 0, 0], ["P", "4i", 0.3331, 0, 0.6659], ["Se", "2c", 0, 0, 0.5], ["Se", "4i", 0.3345, 0, 0.1663]], "relaxed_in": "r²SCAN", "starting_structure": "a calculated one from the Alexandria database"}, "values": {"sites": {"Y1": {"Vzz_1e21_V_per_m2": 0.36, "asymmetry": 0.13}, "Y2": {"Vzz_1e21_V_per_m2": 0.51, "asymmetry": 0.14}, "Y3": {"Vzz_1e21_V_per_m2": 0.38, "asymmetry": 0.18}, "As": {"Vzz_1e21_V_per_m2": 1.05, "asymmetry": 0.53, "Vzz_axis": "at 61° to its shortest bond (to Y)", "isotope": "75As", "quadrupole_coupling_size_MHz": 7.91, "highest_NQR_line_MHz": 4.14}, "P": {"Vzz_1e21_V_per_m2": 0.42, "asymmetry": 0.3}, "Se1": {"Vzz_1e21_V_per_m2": 0.86, "asymmetry": 0.91}, "Se2": {"Vzz_1e21_V_per_m2": -0.52, "asymmetry": 0.71}}}, "ground_state": {"method": "r²SCAN", "program": "dft", "energy_above_hull_meV_per_atom": 0, "magnetic_order": "none"}, "notes_on_the_results": {"notes": ["By Löwdin's projections, As's p orbital along the axis of Vzz holds 1.37 electrons, and the two across it 1.35 each on average. These counts move charge from anions to cations, so they compare only between sites with like neighbours, and to about 0.03 electron. In our tests an imbalance of under 0.2 electron followed the gradient poorly.", "At Y1, Y2, Y3, P, Se1 and Se2, a coarser mesh of k-points may change the gradient by up to a quarter, or by 0.04 × 10²¹ V/m² where it is small.", "Where the asymmetry is near 1, Vzz's sign and axis say little."]}, "run_times": {"this_property": ["r²SCAN single point with electric field gradients, 2 runs (12 atoms): 11 s (288 k-points) and 24 s (756 k-points) on 16 vCPUs (AMD EPYC).", "r²SCAN single point (12 atoms, 288 k-points): 18 s on 16 vCPUs (AMD EPYC).", "Together these used 14 vCPU-minutes."]}}